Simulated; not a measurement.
{"formula": "EuIrGe3", "space_group": "I4mm", "property": "altermagnetism and spin splitting", "method": {"name": "r²SCAN", "program": "dft", "known_error": "Its classing of a given order agreed with a second analysis for all 137 antiferromagnets in our tests, so it is as sure as the calculated order and structure."}, "notes": ["These values belong to the calculated collinear order, which may well not be the real one, and another order would have others.", "In the calculated order, spins are opposed in half of the Eu–Eu pairs at 4.43 Å and in half at 5.92 Å. The real crystal's pattern can be another.", "The values leave out spin–orbit coupling.", "The remaining notes are on the crystal's structure and ground state.", "r²SCAN puts Eu's filled 4f levels too high, which narrows the gap of a compound of divalent Eu or closes it, and its volume can be 5% too small.", "r²SCAN can choose the wrong magnetic order in a metal."], "values": {"is_altermagnet": false, "largest_spin_moment_within_a_sphere_μB": 6.75}, "structure": {"cell": {"a": 4.426, "c": 10.055}, "sites": [["Eu", "2a", 0, 0, 0], ["Ir", "2a", 0, 0, 0.346], ["Ge", "2a", 0, 0, 0.5831], ["Ge", "4b", 0, 0.5, 0.2414]], "relaxed_in": "r²SCAN", "starting_structure": "a calculated one from the Materials Project"}, "ground_state": {"method": "r²SCAN", "program": "dft", "energy_above_hull_meV_per_atom": 0, "magnetic_order": "antiferromagnetic"}, "notes_on_the_results": {"notes": ["It isn't an altermagnet, since a translation takes one spin's atoms to the other's, which makes the two spins' bands the same at every k-point. None of the orders that were searched is one.", "The remaining notes are on the crystal's structure and ground state.", "Spin–orbit coupling takes the ground state's density of states at the Fermi level from 0.46 to 0.58 per eV per atom."]}}